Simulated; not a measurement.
{"material": "amorphous Ta₇₂Zr₂₃Nb₅ oxide", "nominal_atomic_percent": {"Nb": 1.48, "O": 70.46, "Ta": 21.27, "Zr": 6.79}, "how_its_cells_were_made": "The learned potential PET-MAD-S 1.6 cooled 6 melts of about 99 atoms (starting temperature 4000 to 4500 K) at 88 to 99 K/ps, with its pressure corrected to DFT's, to 45% of their starting temperature, and then to 300 K in a few ps. VASP, in r²SCAN+rVV10 without spin, then relaxed each glass's atoms and volume at 0 K. Springs kept the hot anions from pairing. So fast a quench leaves more disorder than a real glass has, and the composition may really crystallise or unmix.", "cell": "Number 3 of 5. One cell's values scatter about the glass's.", "atoms_in_the_cell": {"Nb": 1, "O": 69, "Ta": 21, "Zr": 7}, "structure": {"method": "A learned potential's quench, last relaxed in r²SCAN+rVV10 by our DFT code.", "cubic_cell_side_angstrom": 11.069, "positions_angstrom": {"Nb": [[1.53, 5.26, 5.99]], "O": [[5.48, 8.71, 7.59], [0.25, 4.88, 9.61], [8.86, 10.49, 7.33], [7.21, 7.35, 8.76], [8.13, 6.67, 5.96], [6.94, 0.48, 4.66], [4.82, 3.18, 8.3], [9.52, 0.9, 5.02], [10.94, 4.51, 6.7], [8.55, 4.4, 6.65], [7.88, 5.61, 10.97], [3.27, 4.58, 9.96], [2.92, 8.75, 6.6], [10.07, 9.23, 4.11], [1.53, 9.17, 4.4], [2.87, 6.26, 7.2], [10.44, 2.63, 2.16], [5.59, 5.46, 7.13], [6.5, 0.14, 7.39], [4.23, 0.12, 0.03], [5.66, 10.25, 1.72], [4.44, 6.54, 9.18], [6.18, 2.1, 10.45], [2.25, 3.94, 7.85], [1.38, 4.07, 0.51], [0.45, 0.13, 2.57], [10.97, 6.71, 5.57], [10.6, 7.27, 10.48], [8.7, 4.5, 3.86], [3.77, 5.67, 2.01], [1.01, 10.64, 9.22], [10.21, 5.05, 1.23], [0.23, 4.61, 4.23], [2.0, 10.12, 0.47], [3.87, 0.52, 8.32], [8.45, 7.54, 1.14], [10.34, 0.69, 0.03], [9.25, 10.04, 1.56], [9.17, 5.95, 8.67], [4.73, 9.74, 4.97], [4.75, 3.77, 4.0], [7.39, 4.19, 8.77], [6.76, 2.39, 6.45], [2.3, 6.81, 11.04], [4.93, 7.68, 0.42], [2.26, 3.16, 2.79], [5.46, 4.71, 0.04], [8.84, 9.04, 9.63], [9.03, 2.95, 10.29], [7.82, 3.51, 1.33], [4.47, 0.97, 3.3], [6.5, 5.87, 2.78], [1.09, 6.01, 2.21], [0.21, 2.42, 8.8], [2.18, 6.69, 4.6], [2.54, 3.97, 5.3], [2.32, 1.82, 10.3], [4.1, 1.78, 5.89], [1.85, 1.16, 4.53], [9.16, 1.96, 7.57], [6.65, 10.34, 10.0], [7.72, 0.93, 1.26], [7.15, 9.13, 3.47], [0.49, 0.09, 6.66], [3.42, 9.15, 9.56], [0.17, 8.47, 1.82], [3.55, 8.76, 2.8], [4.65, 6.96, 4.75], [9.45, 6.85, 3.4]], "Ta": [[0.66, 4.05, 2.48], [0.6, 5.98, 0.24], [1.62, 3.46, 9.66], [4.87, 5.54, 3.52], [9.23, 2.01, 0.86], [5.76, 10.57, 3.7], [3.29, 8.39, 4.73], [5.21, 1.64, 7.31], [9.52, 5.38, 5.27], [3.97, 4.89, 8.15], [4.08, 6.05, 0.17], [3.31, 2.23, 4.16], [7.41, 5.83, 7.5], [8.08, 0.99, 6.25], [3.87, 8.11, 8.09], [7.05, 3.87, 10.61], [2.74, 0.05, 9.73], [8.8, 8.7, 2.75], [6.16, 0.42, 0.23], [0.14, 10.25, 1.11], [8.74, 7.24, 10.17]], "Zr": [[10.58, 0.46, 8.21], [0.45, 7.51, 3.69], [9.71, 3.87, 8.37], [0.21, 10.95, 4.69], [8.37, 5.5, 2.05], [3.87, 9.3, 0.97], [7.32, 9.48, 8.31]]}}, "density": {"method": "The volume that VASP's r²SCAN+rVV10 gave after the learned potential's quench.", "known_error": "It was 4% from the measured density (root mean square) in 45 oxide glasses and dense films.", "g_per_cm3": 6.9}, "thermal_conductivity": {"method": "Calculated by the harmonic theory of Allen and Feldman, in r²SCAN+rVV10 without spin, by our plane-wave PAW DFT code. That relaxed the cell's atoms again at its volume, to 0.003 eV/Å, and found its force constants by perturbation theory, at 500 eV and Γ. They were interpolated to 4×4×4 wavevectors, with the long-ranged forces of the Born charges. A mode's diffusivity sums its couplings to the others by the heat flux, and we gave that sum's delta function a Gaussian's standard deviation of 1.1 meV, which is four spacings of the lower half of the modes. The modes have Bose–Einstein statistics, and the structure is frozen at every temperature. Anharmonicity, the long free paths of sound waves, any electrons' heat and a film's interfaces are left out.", "known_error": "It usually reads low, and it failed its check on films. For about 55 bulk oxide glasses at room temperature, it gave a median 0.8 of the measured value, and 0.65 to 1.1 for eight in ten. About a quarter of those were measured as diffusivities, which we multiplied by our own heat capacities. For 19 oxide and nitride films the median was 0.8 too, but that range was 0.5 to 1.6, and it predicted the changes between one laboratory's films no better than assuming none. In–Zn and In–Ga–Zn oxides read 0.45 to 0.75, and no oxide of Hf or Zr could be checked. Other temperatures are nearly unchecked, and the cold values can be much lower still, as Si₃N₄'s was at 100 K.", "at_300_k_w_per_m_k": 0.712, "along_x_y_and_z_at_300_k_w_per_m_k": [0.78, 0.665, 0.69], "by_temperature_w_per_m_k": {"100 K": 0.374, "150 K": 0.5, "200 K": 0.593, "250 K": 0.661, "300 K": 0.712, "400 K": 0.778, "500 K": 0.816, "600 K": 0.84}}, "dielectric_response": {"method": "Perturbation theory in r²SCAN+rVV10 by our DFT code, on a shifted 2×2×2 mesh, with the ions' part from the harmonic modes at Γ. One soft mode can dominate that part in a cell.", "known_error": "These weren't themselves checked against measurements. In 356 oxide cells both constants were a median 2% above those of a method in VASP, whose static constant erred by about 25% against measured oxides. That one was 1.6 to 1.8 times too high for five of nine films with much La or Zr, and only 0.4 to 0.6 of the four highest measured constants, those of Nb₂O₅, SrTa₂O₆, LaLuO₃ and a bismuth borate.", "electronic_dielectric_constant": 4.31, "static_dielectric_constant": 17.9, "mean_born_charges_e": {"Nb": 5.56, "O": -2.48, "Ta": 6.08, "Zr": 5.46}}, "notes_on_the_results": {"remarks": ["One melt gave no relaxation. The relaxation stalled."]}, "run_times": ["r²SCAN+rVV10 relaxation, perturbation theory with a field and Allen–Feldman sums in our DFT code (98 atoms): 494 s on 16 vCPUs (AMD EPYC)."]}